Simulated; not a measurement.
{"formula": "MnGa2I8", "space_group": "C2/m", "property": "magnetic ground state among collinear orders", "method": {"name": "r²SCAN+U+rVV10 (U = 1.7 eV on Mn)", "program": "dft", "known_error": "On oxides and halides with a U in our tests, it told rightly whether a magnet has a net moment or is an antiferromagnet in 158 of 184, missed measured ordered moments by 0.3 μB on average, and gave an order to 10 of 11 that really have none. Its competing phases and elements may have used any of our builds. Put on one zero, their energies agreed within 0.13 meV per atom in nine of ten, but about one magnetic run in fifty ended in another state."}, "notes": ["The moments are spins alone, and a site's is that within a sphere whose radius is about 0.4 of its atom's shortest bond.", "The values with spin–orbit coupling rest on a further run, with no atom moved and the spins started along c. All the others leave it out.", "In our tests on five chlorides and bromides, the gap in r²SCAN with a U was up to 1.5 eV too narrow.", "With spin–orbit coupling a gap in r²SCAN+U+rVV10 is usually too narrow, so it needn't be nearer the real one than the gap without."], "caution": "Some of these results are doubtful; see the notes after them.", "values": {"magnetic_order": "antiferromagnetic", "kind_of_order_is_decided_in_this_method": true, "net_moment_μB_per_formula_unit": 0.0, "site_moments_μB": {"Mn": [4.62, -4.62]}, "with_spin_orbit": {"sizes_of_spin_moments_μB": {"Mn": 4.61}}, "without_it_on_the_same_k_points": {"sizes_of_spin_moments_μB": {"Mn": 4.62}}, "list_of_orders": [{"order": "the ground state's order (spins opposed in all of the Mn–Mn pairs at 6.84 Å and all at 8.44 Å)", "energy_meV_per_magnetic_atom": -0.5}, {"order": "spins opposed in all of the Mn–Mn pairs at 6.84 Å and half at 8.44 Å", "energy_meV_per_magnetic_atom": -0.4}, {"order": "spins opposed in none of the Mn–Mn pairs at 6.84 Å and all at 8.44 Å", "energy_meV_per_magnetic_atom": -0.3}, {"order": "spins opposed in none of the Mn–Mn pairs at 6.84 Å and half at 8.44 Å", "energy_meV_per_magnetic_atom": -0.2}, {"order": "parallel spins", "energy_meV_per_magnetic_atom": 0}]}, "structure": {"cell": {"a": 14.49, "b": 8.666, "c": 6.838, "beta": 91.9}, "sites": [["Mn", "2a", 0, 0, 0], ["Ga", "4i", 0.1745, 0, 0.6169], ["I", "4i", 0.1751, 0, 0.2418], ["I", "4i", 0.3402, 0, 0.7383], ["I", "8j", 0.083, 0.2311, 0.7559]], "relaxed_in": "r²SCAN+U+rVV10 (U = 1.7 eV on Mn)", "starting_structure": "a calculated one from the Alexandria database"}, "ground_state": {"method": "r²SCAN+U+rVV10", "program": "dft", "energy_above_hull_meV_per_atom": 6}, "notes_on_the_results": {"notes": ["By their coarse meshes of k-points, the list's energies can be several meV off.", "The lowest orders that were compared lie within 1 meV per magnetic atom of each other, so in this method the crystal would order only below about 10 K, if at all, unless other pairs of spins couple more strongly.", "The crystal's relaxation moved far from the starting structure.", "Spins are opposed in all of the Mn–Mn pairs at 6.84 Å and in all at 8.44 Å. With its spins parallel, the net moment is 5.00 μB per formula unit, which counts the spin outside the spheres too.", "This is the lowest state found from ten collinear starts. The list's distances and energies, per Mn, are from rougher runs with fewer k-points, on the structure relaxed from parallel spins. With the full k-points, and relaxed only where that promised a gain, this state lies 0.5 meV per Mn below parallel spins. Relaxing this order promised next to no gain, so its structure is the one to which the parallel start relaxed. The list leaves out further states, from −0.2 up.", "The ground state's band edges weren't searched for again with spin–orbit coupling, so its gap with that may be too wide."]}}